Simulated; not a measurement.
{"formula": "Ti2RhAuAl2", "space_group": "P-6m2", "property": "Bader charges", "method": {"name": "r²SCAN, with Bader's analysis of the density", "program": "our DFT code", "known_error": "In our tests on over 100 crystals, our DFT code's and VASP's mean charges of an element differed by 0.01 e in the median, and by about 0.3 e at most, in perchlorates, where our DFT code's match a calculation with all the electrons."}, "notes": ["Sites are numbered by element in the order of the structure's list, and are given only where an element's atoms differ by 0.05 e or more.", "A Bader charge is not an oxidation state: in a salt it's usually smaller, and in an alloy it also counts how the atoms share the space.", "Our own script averages the atoms' charges, and gives any maximum of the density on a bond between two like atoms of a non-metal or metalloid to those atoms.", "Electrons between the atoms, as in an electride, count as an atom's unless the density has a maximum there.", "The values leave out spin–orbit coupling.", "The remaining notes are on the crystal's structure and ground state.", "r²SCAN can give a metal moments that are too large, or that the real one lacks, and can choose the wrong order."], "values": {"mean_charges_e": {"Ti": 1.25, "Rh": -2.74, "Au": -2.65, "Al": 1.45}, "charges_of_unlike_sites_e": {"Al1": 1.55, "Al2": 1.35}, "mean_basin_volumes_Å3": {"Ti": 10.9, "Rh": 26.5, "Au": 28.4, "Al": 8.3}}, "structure": {"cell": {"a": 4.413, "c": 5.537}, "sites": [["Ti", "2g", 0, 0, 0.2308], ["Rh", "1c", "1/3", "2/3", 0], ["Au", "1f", "2/3", "1/3", 0.5], ["Al", "1d", "1/3", "2/3", 0.5], ["Al", "1e", "2/3", "1/3", 0]], "relaxed_in": "r²SCAN", "starting_structure": "a calculated one from the Open Quantum Materials Database"}, "ground_state": {"method": "r²SCAN", "program": "our DFT code", "energy_above_hull_meV_per_atom": 57, "magnetic_order": "antiferromagnetic"}, "run_times": {"this_property": ["Our DFT code, r²SCAN single point with Bader charges (12 atoms, 864 k-points, spin-polarised): 56 s on 16 vCPUs (AMD EPYC)."]}}